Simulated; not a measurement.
{"series": "Core levels after adsorption of EtSH on hydroxylated amorphous oxides", "what_changes": "the oxide", "about": "These values are gathered from the members' own records, and the series may have further members that aren't given here. A pair of members is compared in the methods that have both. The methods disagree on it if two put it in opposite orders, each by more than any stated margin, and it's otherwise too close to tell if one is within that margin. Signs are counted likewise. A percentage is null where the mean size is within the margin. Agreement between methods doesn't show that they're right.", "quantities": [{"quantity": "S 2p3/2 binding energy from the clean face's vacuum level, in eV", "methods_and_checks": ["Plane-wave PAW DFT in VASP 6.6.1, as the difference of total energies with and without a core hole, corrected on a surface for the hole's periodic images. Each functional takes the same structure, which r²SCAN+rVV10 in our DFT code relaxed, mostly from a learned potential's proposal. Each element's binding energies are tied to one measured line, so the functionals' agreement on their size shows little, and it's their changes between members that test them. The runs have a frozen core, and on our test molecules r²SCAN's 2p shifts of Al, Si, P and S were on average 6 to 7% larger than all-electron PySCF's, by up to 0.6 eV, and some metals' were off by as large a share or more. A small shift whose initial- and final-state parts nearly cancel can be off by a larger one. A member with unlike atoms of an element gives the sort that its note names. Unless the quantity names an element, that atom can be of another element from one member to the next, as the one that binds comes first. Outside metals each face has its own zero, its vacuum level, so a change of binding energy between faces includes that of their potentials, and spectra wouldn't show it as it stands. Members can differ in their site and coverage, and their own records have the known errors."], "members": [{"member": "amorphous Al₂O₃ with 7.2 OH per nm²", "note": "2p3/2 of S in EtSH, bonded to H and C, and to Al of the surface; its sort is unchecked against measurements", "r²SCAN": 169.42, "HSE06": 169.47, "PBEsol": 169.36}, {"member": "amorphous SiO₂ with 4.1 OH per nm²", "note": "2p3/2 of S in EtSH (which has no bond to the surface), bonded to H and C; its sort is unchecked against measurements", "r²SCAN": 169.09, "HSE06": 169.11, "PBEsol": 169.09}, {"member": "amorphous InGaZnO₄ with 6.9 OH per nm²", "note": "2p3/2 of S in EtSH, bonded to H and C, and to Ga of the surface; its sort is unchecked against measurements", "r²SCAN": 168.48, "HSE06": 168.57, "PBEsol": 168.4}, {"member": "amorphous HfO₂ with 6.7 OH per nm²", "note": "2p3/2 of S in EtSH, bonded to H and C, and to Hf of the surface; its sort is unchecked against measurements", "r²SCAN": 168.31, "HSE06": 168.37, "PBEsol": 168.25}, {"member": "amorphous Ta₂O₅ with 4.7 OH per nm²", "note": "2p3/2 of S in EtSH, bonded to H and C, and to Ta of the surface; its sort is unchecked against measurements", "r²SCAN": 168.51, "HSE06": 168.58, "PBEsol": 168.49}], "agreement": {"margin": 0.1, "all methods": {"on_each_member's_sign": {"agree": 5, "disagree": 0}, "on_each_pair's_order": {"agree": 9, "disagree": 0, "too_close_to_tell": 1}}, "HSE06 against r²SCAN": {"on_each_member's_sign": {"agree": 5, "disagree": 0}, "on_each_pair's_order": {"agree": 9, "disagree": 0, "too_close_to_tell": 1}, "mean_difference": 0.058, "mean_absolute_difference_as_percent_of_the_mean_size": 0.0, "mean_absolute_difference_in_changes_between_members_as_percent_of_their_mean_size": 5.7}, "PBEsol against r²SCAN": {"on_each_member's_sign": {"agree": 5, "disagree": 0}, "on_each_pair's_order": {"agree": 9, "disagree": 0, "too_close_to_tell": 1}, "mean_difference": -0.044, "mean_absolute_difference_as_percent_of_the_mean_size": 0.0, "mean_absolute_difference_in_changes_between_members_as_percent_of_their_mean_size": 7.1}}}, {"quantity": "shift from free EtSH's S bonded to H and C, in eV", "methods_and_checks": ["Plane-wave PAW DFT in VASP 6.6.1, as the difference of total energies with and without a core hole, corrected on a surface for the hole's periodic images. Each functional takes the same structure, which r²SCAN+rVV10 in our DFT code relaxed, mostly from a learned potential's proposal. Each element's binding energies are tied to one measured line, so the functionals' agreement on their size shows little, and it's their changes between members that test them. The runs have a frozen core, and on our test molecules r²SCAN's 2p shifts of Al, Si, P and S were on average 6 to 7% larger than all-electron PySCF's, by up to 0.6 eV, and some metals' were off by as large a share or more. A small shift whose initial- and final-state parts nearly cancel can be off by a larger one. A member with unlike atoms of an element gives the sort that its note names. Unless the quantity names an element, that atom can be of another element from one member to the next, as the one that binds comes first. Outside metals each face has its own zero, its vacuum level, so a change of binding energy between faces includes that of their potentials, and spectra wouldn't show it as it stands. Members can differ in their site and coverage, and their own records have the known errors."], "members": [{"member": "amorphous Al₂O₃ with 7.2 OH per nm²", "note": "2p3/2 of S in EtSH, bonded to H and C, and to Al of the surface; counted from free EtSH's S bonded to H and C; its sort is unchecked against measurements", "r²SCAN": 0.24, "HSE06": 0.28, "PBEsol": 0.14}, {"member": "amorphous SiO₂ with 4.1 OH per nm²", "note": "2p3/2 of S in EtSH (which has no bond to the surface), bonded to H and C; counted from free EtSH's S bonded to H and C; its sort is unchecked against measurements", "r²SCAN": -0.08, "HSE06": -0.08, "PBEsol": -0.13}, {"member": "amorphous InGaZnO₄ with 6.9 OH per nm²", "note": "2p3/2 of S in EtSH, bonded to H and C, and to Ga of the surface; counted from free EtSH's S bonded to H and C; its sort is unchecked against measurements", "r²SCAN": -0.69, "HSE06": -0.62, "PBEsol": -0.82}, {"member": "amorphous HfO₂ with 6.7 OH per nm²", "note": "2p3/2 of S in EtSH, bonded to H and C, and to Hf of the surface; counted from free EtSH's S bonded to H and C; its sort is unchecked against measurements", "r²SCAN": -0.86, "HSE06": -0.82, "PBEsol": -0.97}, {"member": "amorphous Ta₂O₅ with 4.7 OH per nm²", "note": "2p3/2 of S in EtSH, bonded to H and C, and to Ta of the surface; counted from free EtSH's S bonded to H and C; its sort is unchecked against measurements", "r²SCAN": -0.67, "HSE06": -0.62, "PBEsol": -0.73}], "agreement": {"margin": 0.1, "all methods": {"on_each_member's_sign": {"agree": 4, "disagree": 0, "too_close_to_tell": 1}, "on_each_pair's_order": {"agree": 9, "disagree": 0, "too_close_to_tell": 1}}, "HSE06 against r²SCAN": {"on_each_member's_sign": {"agree": 4, "disagree": 0, "too_close_to_tell": 1}, "on_each_pair's_order": {"agree": 9, "disagree": 0, "too_close_to_tell": 1}, "mean_difference": 0.04, "mean_absolute_difference_as_percent_of_the_mean_size": 7.9, "mean_absolute_difference_in_changes_between_members_as_percent_of_their_mean_size": 5.3}, "PBEsol against r²SCAN": {"on_each_member's_sign": {"agree": 4, "disagree": 0, "too_close_to_tell": 1}, "on_each_pair's_order": {"agree": 9, "disagree": 0, "too_close_to_tell": 1}, "mean_difference": -0.09, "mean_absolute_difference_as_percent_of_the_mean_size": 17.7, "mean_absolute_difference_in_changes_between_members_as_percent_of_their_mean_size": 7.5}}}, {"quantity": "C 1s binding energy from the clean face's vacuum level, in eV", "methods_and_checks": ["Plane-wave PAW DFT in VASP 6.6.1, as the difference of total energies with and without a core hole, corrected on a surface for the hole's periodic images. Each functional takes the same structure, which r²SCAN+rVV10 in our DFT code relaxed, mostly from a learned potential's proposal. Each element's binding energies are tied to one measured line, so the functionals' agreement on their size shows little, and it's their changes between members that test them. The runs have a frozen core, and on our test molecules r²SCAN's 2p shifts of Al, Si, P and S were on average 6 to 7% larger than all-electron PySCF's, by up to 0.6 eV, and some metals' were off by as large a share or more. A small shift whose initial- and final-state parts nearly cancel can be off by a larger one. A member with unlike atoms of an element gives the sort that its note names. Unless the quantity names an element, that atom can be of another element from one member to the next, as the one that binds comes first. Outside metals each face has its own zero, its vacuum level, so a change of binding energy between faces includes that of their potentials, and spectra wouldn't show it as it stands. Members can differ in their site and coverage, and their own records have the known errors."], "members": [{"member": "amorphous Al₂O₃ with 7.2 OH per nm²", "note": "1s of C in EtSH, bonded to 2 H, C and S; its sort is unchecked against measurements", "r²SCAN": 291.27, "HSE06": 291.33, "PBEsol": 291.21}, {"member": "amorphous SiO₂ with 4.1 OH per nm²", "note": "1s of C in EtSH (which has no bond to the surface), bonded to 2 H, C and S; its sort is unchecked against measurements", "r²SCAN": 291.07, "HSE06": 291.08, "PBEsol": 291.05}, {"member": "amorphous InGaZnO₄ with 6.9 OH per nm²", "note": "1s of C in EtSH, bonded to 2 H, C and S; its sort is unchecked against measurements", "r²SCAN": 290.79, "HSE06": 290.88, "PBEsol": 290.7}, {"member": "amorphous HfO₂ with 6.7 OH per nm²", "note": "1s of C in EtSH, bonded to 2 H, C and S; its sort is unchecked against measurements", "r²SCAN": 290.41, "HSE06": 290.47, "PBEsol": 290.33}, {"member": "amorphous Ta₂O₅ with 4.7 OH per nm²", "note": "1s of C in EtSH, bonded to 2 H, C and S; its sort is unchecked against measurements", "r²SCAN": 290.48, "HSE06": 290.53, "PBEsol": 290.44}], "agreement": {"margin": 0.1, "all methods": {"on_each_member's_sign": {"agree": 5, "disagree": 0}, "on_each_pair's_order": {"agree": 9, "disagree": 0, "too_close_to_tell": 1}}, "HSE06 against r²SCAN": {"on_each_member's_sign": {"agree": 5, "disagree": 0}, "on_each_pair's_order": {"agree": 9, "disagree": 0, "too_close_to_tell": 1}, "mean_difference": 0.054, "mean_absolute_difference_as_percent_of_the_mean_size": 0.0, "mean_absolute_difference_in_changes_between_members_as_percent_of_their_mean_size": 7.4}, "PBEsol against r²SCAN": {"on_each_member's_sign": {"agree": 5, "disagree": 0}, "on_each_pair's_order": {"agree": 9, "disagree": 0, "too_close_to_tell": 1}, "mean_difference": -0.058, "mean_absolute_difference_as_percent_of_the_mean_size": 0.0, "mean_absolute_difference_in_changes_between_members_as_percent_of_their_mean_size": 7.8}}}, {"quantity": "shift from free EtSH's C bonded to 2 H, C and S, in eV", "methods_and_checks": ["Plane-wave PAW DFT in VASP 6.6.1, as the difference of total energies with and without a core hole, corrected on a surface for the hole's periodic images. Each functional takes the same structure, which r²SCAN+rVV10 in our DFT code relaxed, mostly from a learned potential's proposal. Each element's binding energies are tied to one measured line, so the functionals' agreement on their size shows little, and it's their changes between members that test them. The runs have a frozen core, and on our test molecules r²SCAN's 2p shifts of Al, Si, P and S were on average 6 to 7% larger than all-electron PySCF's, by up to 0.6 eV, and some metals' were off by as large a share or more. A small shift whose initial- and final-state parts nearly cancel can be off by a larger one. A member with unlike atoms of an element gives the sort that its note names. Unless the quantity names an element, that atom can be of another element from one member to the next, as the one that binds comes first. Outside metals each face has its own zero, its vacuum level, so a change of binding energy between faces includes that of their potentials, and spectra wouldn't show it as it stands. Members can differ in their site and coverage, and their own records have the known errors."], "members": [{"member": "amorphous Al₂O₃ with 7.2 OH per nm²", "note": "1s of C in EtSH, bonded to 2 H, C and S; counted from free EtSH's C bonded to 2 H, C and S; its sort is unchecked against measurements", "r²SCAN": -0.27, "HSE06": -0.22, "PBEsol": -0.37}, {"member": "amorphous SiO₂ with 4.1 OH per nm²", "note": "1s of C in EtSH (which has no bond to the surface), bonded to 2 H, C and S; counted from free EtSH's C bonded to 2 H, C and S; its sort is unchecked against measurements", "r²SCAN": -0.47, "HSE06": -0.47, "PBEsol": -0.53}, {"member": "amorphous InGaZnO₄ with 6.9 OH per nm²", "note": "1s of C in EtSH, bonded to 2 H, C and S; counted from free EtSH's C bonded to 2 H, C and S; its sort is unchecked against measurements", "r²SCAN": -0.75, "HSE06": -0.67, "PBEsol": -0.88}, {"member": "amorphous HfO₂ with 6.7 OH per nm²", "note": "1s of C in EtSH, bonded to 2 H, C and S; counted from free EtSH's C bonded to 2 H, C and S; its sort is unchecked against measurements", "r²SCAN": -1.13, "HSE06": -1.08, "PBEsol": -1.25}, {"member": "amorphous Ta₂O₅ with 4.7 OH per nm²", "note": "1s of C in EtSH, bonded to 2 H, C and S; counted from free EtSH's C bonded to 2 H, C and S; its sort is unchecked against measurements", "r²SCAN": -1.06, "HSE06": -1.02, "PBEsol": -1.14}], "agreement": {"margin": 0.1, "all methods": {"on_each_member's_sign": {"agree": 5, "disagree": 0}, "on_each_pair's_order": {"agree": 9, "disagree": 0, "too_close_to_tell": 1}}, "HSE06 against r²SCAN": {"on_each_member's_sign": {"agree": 5, "disagree": 0}, "on_each_pair's_order": {"agree": 9, "disagree": 0, "too_close_to_tell": 1}, "mean_difference": 0.044, "mean_absolute_difference_as_percent_of_the_mean_size": 6.0, "mean_absolute_difference_in_changes_between_members_as_percent_of_their_mean_size": 7.4}, "PBEsol against r²SCAN": {"on_each_member's_sign": {"agree": 5, "disagree": 0}, "on_each_pair's_order": {"agree": 9, "disagree": 0, "too_close_to_tell": 1}, "mean_difference": -0.098, "mean_absolute_difference_as_percent_of_the_mean_size": 13.3, "mean_absolute_difference_in_changes_between_members_as_percent_of_their_mean_size": 7.8}}}, {"quantity": "shift from free EtSH's C bonded to 3 H and C, in eV", "methods_and_checks": ["Plane-wave PAW DFT in VASP 6.6.1, as the difference of total energies with and without a core hole, corrected on a surface for the hole's periodic images. Each functional takes the same structure, which r²SCAN+rVV10 in our DFT code relaxed, mostly from a learned potential's proposal. Each element's binding energies are tied to one measured line, so the functionals' agreement on their size shows little, and it's their changes between members that test them. The runs have a frozen core, and on our test molecules r²SCAN's 2p shifts of Al, Si, P and S were on average 6 to 7% larger than all-electron PySCF's, by up to 0.6 eV, and some metals' were off by as large a share or more. A small shift whose initial- and final-state parts nearly cancel can be off by a larger one. A member with unlike atoms of an element gives the sort that its note names. Unless the quantity names an element, that atom can be of another element from one member to the next, as the one that binds comes first. Outside metals each face has its own zero, its vacuum level, so a change of binding energy between faces includes that of their potentials, and spectra wouldn't show it as it stands. Members can differ in their site and coverage, and their own records have the known errors."], "members": [{"member": "amorphous Al₂O₃ with 7.2 OH per nm²", "note": "1s of C in EtSH, bonded to 3 H and C; counted from free EtSH's C bonded to 3 H and C; its sort is unchecked against measurements", "r²SCAN": -0.65, "HSE06": -0.63, "PBEsol": -0.73}, {"member": "amorphous SiO₂ with 4.1 OH per nm²", "note": "1s of C in EtSH (which has no bond to the surface), bonded to 3 H and C; counted from free EtSH's C bonded to 3 H and C; its sort is unchecked against measurements", "r²SCAN": -0.81, "HSE06": -0.82, "PBEsol": -0.87}, {"member": "amorphous InGaZnO₄ with 6.9 OH per nm²", "note": "1s of C in EtSH, bonded to 3 H and C; counted from free EtSH's C bonded to 3 H and C; its sort is unchecked against measurements", "r²SCAN": -0.45, "HSE06": -0.39, "PBEsol": -0.57}, {"member": "amorphous HfO₂ with 6.7 OH per nm²", "note": "1s of C in EtSH, bonded to 3 H and C; counted from free EtSH's C bonded to 3 H and C; its sort is unchecked against measurements", "r²SCAN": -1.17, "HSE06": -1.15, "PBEsol": -1.26}, {"member": "amorphous Ta₂O₅ with 4.7 OH per nm²", "note": "1s of C in EtSH, bonded to 3 H and C; counted from free EtSH's C bonded to 3 H and C; its sort is unchecked against measurements", "r²SCAN": -1.27, "HSE06": -1.26, "PBEsol": -1.35}], "agreement": {"margin": 0.1, "all methods": {"on_each_member's_sign": {"agree": 5, "disagree": 0}, "on_each_pair's_order": {"agree": 9, "disagree": 0, "too_close_to_tell": 1}}, "HSE06 against r²SCAN": {"on_each_member's_sign": {"agree": 5, "disagree": 0}, "on_each_pair's_order": {"agree": 9, "disagree": 0, "too_close_to_tell": 1}, "mean_difference": 0.02, "mean_absolute_difference_as_percent_of_the_mean_size": 2.8, "mean_absolute_difference_in_changes_between_members_as_percent_of_their_mean_size": 6.9}, "PBEsol against r²SCAN": {"on_each_member's_sign": {"agree": 5, "disagree": 0}, "on_each_pair's_order": {"agree": 9, "disagree": 0, "too_close_to_tell": 1}, "mean_difference": -0.086, "mean_absolute_difference_as_percent_of_the_mean_size": 9.9, "mean_absolute_difference_in_changes_between_members_as_percent_of_their_mean_size": 6.0}}}, {"quantity": "shift from the substrate's own line, of a surface atom that the species has changed, in eV", "methods_and_checks": ["Plane-wave PAW DFT in VASP 6.6.1, as the difference of total energies with and without a core hole, corrected on a surface for the hole's periodic images. Each functional takes the same structure, which r²SCAN+rVV10 in our DFT code relaxed, mostly from a learned potential's proposal. Each element's binding energies are tied to one measured line, so the functionals' agreement on their size shows little, and it's their changes between members that test them. The runs have a frozen core, and on our test molecules r²SCAN's 2p shifts of Al, Si, P and S were on average 6 to 7% larger than all-electron PySCF's, by up to 0.6 eV, and some metals' were off by as large a share or more. A small shift whose initial- and final-state parts nearly cancel can be off by a larger one. A member with unlike atoms of an element gives the sort that its note names. Unless the quantity names an element, that atom can be of another element from one member to the next, as the one that binds comes first. Outside metals each face has its own zero, its vacuum level, so a change of binding energy between faces includes that of their potentials, and spectra wouldn't show it as it stands. Members can differ in their site and coverage, and their own records have the known errors."], "members": [{"member": "amorphous Al₂O₃ with 7.2 OH per nm²", "note": "2p3/2 of surface Al bonded to 5 O, and to S of the species; its sort is unchecked against measurements", "r²SCAN": 0.63, "HSE06": 0.65, "PBEsol": 0.6}, {"member": "amorphous InGaZnO₄ with 6.9 OH per nm²", "note": "2p3/2 of surface Ga bonded to 4 O, and to S of the species; its sort is unchecked against measurements", "r²SCAN": 0.46, "HSE06": 0.51, "PBEsol": 0.46}, {"member": "amorphous HfO₂ with 6.7 OH per nm²", "note": "4f7/2 of surface Hf bonded to 6 O, and to S of the species; its sort is unchecked against measurements", "r²SCAN": 0.21, "HSE06": 0.23, "PBEsol": 0.19}, {"member": "amorphous Ta₂O₅ with 4.7 OH per nm²", "note": "4f7/2 of surface Ta bonded to 5 O, and to S of the species; its sort is unchecked against measurements", "r²SCAN": -0.34, "HSE06": -0.38, "PBEsol": -0.32}], "agreement": {"margin": 0.1, "all methods": {"on_each_member's_sign": {"agree": 4, "disagree": 0}, "on_each_pair's_order": {"agree": 6, "disagree": 0}}, "HSE06 against r²SCAN": {"on_each_member's_sign": {"agree": 4, "disagree": 0}, "on_each_pair's_order": {"agree": 6, "disagree": 0}, "mean_difference": 0.0125, "mean_absolute_difference_as_percent_of_the_mean_size": 7.9, "mean_absolute_difference_in_changes_between_members_as_percent_of_their_mean_size": 8.5}, "PBEsol against r²SCAN": {"on_each_member's_sign": {"agree": 4, "disagree": 0}, "on_each_pair's_order": {"agree": 6, "disagree": 0}, "mean_difference": -0.0075, "mean_absolute_difference_as_percent_of_the_mean_size": 4.3, "mean_absolute_difference_in_changes_between_members_as_percent_of_their_mean_size": 5.4}}}]}